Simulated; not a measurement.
{"formula": "RbTl2F8", "space_group": "C2/m", "property": "magnetic ground state among collinear orders", "method": {"name": "r²SCAN", "program": "dft", "known_error": "On insulators without a U in our tests, it told rightly whether a magnet has a net moment or is an antiferromagnet in 124 of 135, missed measured ordered moments by 0.4 μB on average, and gave an order to 9 of 22 that really have none. Its competing phases and elements may have used any of our builds. Put on one zero, their energies agreed within 0.13 meV per atom in nine of ten, but about one magnetic run in fifty ended in another state."}, "notes": ["The moments are spins alone, and a site's is that within a sphere whose radius is about 0.4 of its atom's shortest bond.", "A label such as F2 counts that element's sites, in the structure's order.", "The values with spin–orbit coupling rest on a further run, with no atom moved and the spins started along c. All the others leave it out.", "Where the moments lie on non-metals, the gap in r²SCAN can be far narrower than a hybrid functional's."], "caution": "Some of these results are doubtful; see the notes after them.", "structure": {"cell": {"a": 6.776, "b": 11.201, "c": 4.24, "beta": 94.33}, "sites": [["Rb", "2a", 0, 0, 0], ["Tl", "4h", 0, 0.31, 0.5], ["F", "4g", 0, 0.2604, 0], ["F", "4i", 0.4455, 0, 0.205], ["F", "8j", 0.1974, 0.1385, 0.5275]], "relaxed_in": "r²SCAN", "starting_structure": "a calculated one from the Alexandria database"}, "values": {"magnetic_order": "ferromagnetic", "kind_of_order_is_decided_in_this_method": false, "net_moment_μB_per_formula_unit": 1.0, "magnetisation_T": 0.073, "site_moments_μB": {"F2": 0.48}, "with_spin_orbit": {"sizes_of_spin_moments_μB": {"F": {"from": 0.0, "to": 0.48}}, "net_spin_moment_μB_per_formula_unit": 1.0}, "without_it_on_the_same_k_points": {"sizes_of_spin_moments_μB": {"F": {"from": 0.0, "to": 0.48}}, "net_spin_moment_μB_per_formula_unit": 1.0}, "list_of_orders": [{"order": "spins opposed in none of the F2–F2 pairs at 2.55 Å, none at 6.16 Å and all at 6.38 Å", "energy_meV_per_magnetic_atom": 0.0}, {"order": "spins opposed in none of the F2–F2 pairs at 2.55 Å, all at 6.16 Å and half at 6.38 Å", "energy_meV_per_magnetic_atom": 0.0}, {"order": "parallel spins", "energy_meV_per_magnetic_atom": 0}, {"order": "spins opposed in all of the F2–F2 pairs at 2.55 Å, none at 6.16 Å and all at 6.38 Å", "energy_meV_per_magnetic_atom": 0.5}]}, "ground_state": {"method": "r²SCAN", "program": "dft", "energy_above_hull_meV_per_atom": 6}, "notes_on_the_results": {"notes": ["By their coarse meshes of k-points, the list's energies can be several meV off.", "The lowest orders that were compared lie within 1 meV per magnetic atom of each other, so in this method the crystal would order only below about 10 K, if at all, unless other pairs of spins couple more strongly.", "The magnetic order is undecided, since the lowest states are too close to rank with confidence. One of them has opposed spins and no net moment, and the values are for another.", "This is the lowest state found from 13 collinear starts. The list's distances and energies, per magnetic atom, are from rougher runs with fewer k-points, on the structure relaxed from parallel spins. With the full k-points, and relaxed only where that promised a gain, the best other state lies within 0.1 meV per magnetic atom of it. In the rougher runs, an opposed order at +0.5 meV per magnetic atom has a gap in r²SCAN that is 0.41 eV wider than parallel spins'. The list leaves out further states, from +0.5 up. The atoms that count as magnetic here are 1/4 of the F."]}}